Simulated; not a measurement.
{"formula": "MgIn2Ga4", "space_group": "Cmmm", "property": "relaxed structure and formation energy", "method": {"name": "r²SCAN", "program": "dft", "known_error": "On alloys and other crystals with few anions or none in our tests, it missed measured formation enthalpies by 0.05 eV per atom and volumes by 1.5% on average. Its competing phases and elements may have used any of our builds. Put on one zero, their energies agreed within 0.13 meV per atom in nine of ten, but about one magnetic run in fifty ended in another state."}, "notes": ["A learned potential took the relaxation's first steps, and DFT finished it. No distortion of lower symmetry was looked for, except any that an order of spins or orbitals brings, so the crystal may be unstable against one.", "The hull is built from a list of measured and predicted phases of these elements, in the same method. Most of those were relaxed by a learned potential and then loosely by DFT, which in a few left the potential's cell as it was.", "The states at the Fermi level are averaged over about 0.1 eV.", "A label such as Ga1 counts that element's sites, in the structure's order.", "The formation energy is relative to hcp Mg, tetragonal In and α-Ga.", "Our list of phases has no other structure of this formula, so none was compared."], "structure": {"cell": {"a": 3.932, "b": 23.292, "c": 3.134}, "sites": [["Mg", "2a", 0, 0, 0], ["In", "4j", 0, 0.3018, 0.5], ["Ga", "4i", 0, 0.1235, 0], ["Ga", "4j", 0, 0.4349, 0.5]], "relaxed_in": "r²SCAN", "before_relaxation": {"source": "a calculated one from the Alexandria database", "space_group": "Cmmm", "cell": {"a": 4.19, "b": 22.975, "c": 3.129}, "sites": [["Mg", "2a", 0, 0, 0], ["In", "4j", 0, 0.3005, 0.5], ["Ga", "4i", 0, 0.1268, 0], ["Ga", "4j", 0, 0.4357, 0.5]]}}, "values": {"formation_energy_eV_per_atom": 0.017, "energy_above_hull_meV_per_atom": 86, "cohesive_energy_eV_per_atom": 2.54, "band_gap_eV": 0.0, "states_at_fermi_level_per_eV_per_atom": 0.36, "unenhanced_sommerfeld_coefficient_mJ_per_K2_per_mol_of_atoms": 0.84, "density_g_per_cm3": 6.16, "volume_Å3_per_atom": 20.5, "magnetic_order": "none", "dimensions_of_bonding": 3, "is_polar": false, "nearest_neighbours_Å": {"Ga–Ga": 2.86, "Mg–Ga": 2.88, "In–Ga": 3.06}, "neighbours": {"Mg": "10 Ga (2 at 2.88 and 8 at 2.94 Å) and 2 Mg at 3.13 Å [cuboctahedron]", "In": "5 Ga (4 at 3.06 and 1 at 3.10 Å) and 4 In (2 at 3.11 and 2 at 3.13 Å)", "Ga1": "6 Ga (4 at 2.86 and 2 at 3.13 Å), 1 Mg at 2.88 Å and 4 In at 3.06 Å", "Ga2": "7 Ga (4 at 2.86, 1 at 3.03 and 2 at 3.13 Å), 4 Mg at 2.94 Å and 1 In at 3.10 Å [cuboctahedron]"}, "lowest_mixture_of_other_formulas": [{"formula": "Mg2Ga5", "space_group": "I4/mmm", "share_of_atoms": 0.5, "formation_energy_eV_per_atom": -0.137, "structure_is_from": "the Materials Project"}, {"formula": "In", "share_of_atoms": 0.286}, {"formula": "Ga", "share_of_atoms": 0.214}], "energy_above_that_mixture_meV_per_atom": 86}, "notes_on_the_results": {"notes": ["No moments survive from a start with parallel spins."]}, "run_times": {"relaxation_and_ground_state": ["The learned potential PET-MAD, first guess at the structure, which DFT may not use (7 atoms): 9 s on 4 vCPUs (Intel Xeon).", "r²SCAN single point, 4 runs (7 atoms): from 9 s (56 k-points, spin-polarised) to 18 s (720 k-points) on 4 vCPUs (AMD EPYC), summing to 51 s.", "r²SCAN relaxation, 2 runs (7 atoms): 9 s (252 k-points, 6 steps) and 13 s (720 k-points, 5 steps) on 16 vCPUs (AMD EPYC).", "r²SCAN single point with band energies (7 atoms, 320 k-points, bands at 271 k-points): 12 s on 16 vCPUs (AMD EPYC).", "Together these used 13 vCPU-minutes."]}}